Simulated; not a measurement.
{"formula": "Ca2PdPt3Ge4", "space_group": "P-4m2", "property": "optical response and colour of a metal", "method": {"name": "r²SCAN", "program": "dft", "known_error": "In our tests on 21 metals, its reflectance near 633 nm missed the measured one by 4 percentage points in the median, but by 19 to 28 in copper, TiN and AuAl₂, and in an earlier test by 38 in VN."}, "notes": ["The spectrum is that of independent particles, without local fields or spin–orbit coupling. The free electrons' damping isn't calculated, but taken as 0.1 eV. The transitions between bands are smeared by 0.1 eV, and their lifetimes, which would smooth peaks and dips, are left out.", "A reflectance is a flat surface's at normal incidence, and the colour is that of its mirror reflection in daylight. They and ε are means over polarisations. The film is free-standing and has that mean ε, and the sunlight is AM1.5G. The sphere is far smaller than the wavelength, and a value for a range is a mean over photon energy.", "The lowest plasmon is taken as the first energy at which ε₁ rises through zero with an ε₂ under 2, or under 5 if that zero is sharp. The strongest peak of energy loss can lie far higher. Over 8 eV ε₁ often grazes zero, so the plasmon can be many eV wide, and another zero could have counted. Its energy hasn't been tested against measurement."], "structure": {"cell": {"a": 4.313, "c": 10.093}, "sites": [["Ca", "2g", 0, 0.5, 0.2527], ["Pd", "1a", 0, 0, 0], ["Pt", "1b", 0.5, 0.5, 0], ["Pt", "2g", 0, 0.5, 0.6271], ["Ge", "1c", 0.5, 0.5, 0.5], ["Ge", "1d", 0, 0, 0.5], ["Ge", "2g", 0, 0.5, 0.8712]], "relaxed_in": "r²SCAN", "starting_structure": "a calculated one from the Alexandria database"}, "values": {"unscreened_plasma_energy_of_free_electrons_eV": 4.73, "least_unscreened_plasma_energy_over_polarisations_eV": 2.59, "polarisation_of_plasmon_and_onset": "across c", "lowest_plasmon_eV": 14.99, "interband_onset_eV": null, "reflectance_percent": {"450 nm": 45, "550 nm": 64, "633 nm": 69, "650 nm": 70}, "permittivity_at_633_nm": {"ε1": -12, "ε2": 13}, "interband_ε2": {"0.5 eV": 56, "0.75 eV": 59, "1 eV": 44, "1.25 eV": 30, "1.5 eV": 24, "2 eV": 12, "3 eV": 6.2, "5 eV": 6.4}, "plasmonic_quality_−ε1/ε2_at_633_nm": 0.92, "colour_CIELAB": {"L*": 84, "a*": -2, "b*": 16, "C*": 16}, "sunlight_absorbed_by_an_opaque_piece_percent": 34, "daylight_through_a_10_nm_film_percent": 39, "width_of_hyperbolic_range_eV": 0.0, "absorption_of_a_small_sphere_in_water_um2_per_um3": {"400 to 700 nm": 31, "700 to 1350 nm": 4.2}, "mean_interband_ε2_from_800_to_2500_nm": 42}, "ground_state": {"method": "r²SCAN", "program": "dft", "energy_above_hull_meV_per_atom": 0, "magnetic_order": "none"}, "notes_on_the_results": {"notes": ["The free electrons' plasma energy is 4.73 eV (5.5 across c and 2.6 along c). The plasmon is given for light polarised across c, where the crystal conducts best. That polarisation's ε₁ first rises through zero at 3.30 eV, but with an ε₂ of 6.0 that is too damped to count as a plasmon. The lowest zero that is sharp, or has little loss, is the plasmon at 14.99 eV. By axis, the lowest plasmons are: none under 8 eV (a zero at 3.30 eV is too damped) across c and 3.28 eV (a zero at 0.21 eV is too damped) along c.", "Up to 8 eV, the mean ε₂ of the transitions between bands has a local peak of 7.1 at 6.1 eV. For light polarised across c, the ε₂ of the transitions between bands is already over 1 at 0.3 eV, the lowest energy that is looked at, so no onset is given. A clear window, in which it stays under 1 just above the plasmon, is looked for only where the plasmon lies under 5 eV.", "At 633 nm, depending on the polarisation, it reflects 67% across c and 72% along c, a contrast of 5 points.", "Between 0.5 and 5 eV, a small sphere of it in water absorbs with its most prominent peak at 3.12 eV, where its cross-section for each volume is 52 μm² per μm³ and ε is −1.7 + 3.8i for the polarisation that absorbs most. The sphere's plasmon needs ε₁ near −3.5 and a small ε₂.", "From 5.73 eV to 6.46 eV, ε₁ is negative for one polarisation and positive for another, and that is the widest of several such stretches. But to count as hyperbolic it has to be larger in size than ε₂ in both, and no such range is 0.05 eV wide. Within that stretch it comes nearest at 5.96 eV, where ε is 2.0 + 7.3i across c and −1.1 + 6.5i along c."]}, "run_times": {"this_property": ["r²SCAN single point with independent-particle optics (10 atoms, 294 k-points, 147-point k-mesh for the optics, 163 bands, k·p interpolation between the k-points): 1.9 min on 4 vCPUs (AMD EPYC)."]}}